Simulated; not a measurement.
{"formula": "Ba2CrO4", "space_group": "P2_1/c", "property": "Bader charges", "method": {"name": "r²SCAN+U (U = 1 eV on Cr), with Bader's analysis of the density", "program": "our DFT code", "known_error": "In our tests on over 100 crystals, our DFT code's and VASP's mean charges of an element differed by 0.01 e in the median, and by about 0.3 e at most, in perchlorates, where our DFT code's match a calculation with all the electrons."}, "notes": ["A Bader charge is not an oxidation state: in a salt it's usually smaller, and in an alloy it also counts how the atoms share the space.", "Our own script averages the atoms' charges, and gives any maximum of the density on a bond between two like atoms of a non-metal or metalloid to those atoms.", "The remaining notes are on the crystal's structure and ground state.", "In our tests on oxides, the gap in r²SCAN with a U missed measured ones by 0.5 eV on average, and was about as often too wide as too narrow.", "r²SCAN+U can choose the wrong magnetic order, or give one to a crystal that really has none."], "caution": "The crystal's structure or ground state is in some doubt; see the notes after the results.", "values": {"mean_charges_e": {"Ba": 1.59, "Cr": 1.9, "O": -1.27}, "mean_basin_volumes_Å3": {"Ba": 23.9, "Cr": 8.2, "O": 15.8}}, "structure": {"cell": {"a": 5.973, "b": 7.636, "c": 11.802, "beta": 117.62}, "sites": [["Ba", "4e", 0.0358, -0.0024, 0.3036], ["Ba", "4e", 0.3156, 0.6533, 0.5742], ["Cr", "4e", 0.3367, 0.2184, 0.5803], ["O", "4e", 0.1476, 0.178, 0.1403], ["O", "4e", 0.2199, 0.1848, 0.9246], ["O", "4e", 0.2993, 0.5089, 0.0758], ["O", "4e", 0.3451, 0.7169, 0.3346]], "relaxed_in": "r²SCAN+U (U = 1 eV on Cr)", "starting_structure": "a guess, made by putting other elements into another crystal's structure, and relaxing or resizing it with learned potentials"}, "ground_state": {"method": "r²SCAN+U", "program": "our DFT code", "energy_above_hull_meV_per_atom": 0, "magnetic_order": "antiferromagnetic", "kind_of_order_is_decided_in_this_method": false}, "notes_on_the_results": {"notes": ["The remaining notes are on the crystal's structure and ground state.", "The magnetic order is undecided, since the lowest states are too close to rank with confidence.", "The gap depends on the order: in r²SCAN+U and on the same k-points, another state, with a net moment of 1.0 μB per formula unit, has a gap that is 0.12 eV narrower."]}, "run_times": {"this_property": ["Our DFT code, r²SCAN+U single point with Bader charges (28 atoms, 90 k-points, spin-polarised): 1.8 min on 16 vCPUs (AMD EPYC)."]}}